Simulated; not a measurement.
{"formula": "K2AgSbBr6", "space_group": "P2_1/c", "property": "orbital make-up of the electronic states", "method": {"name": "r²SCAN+rVV10, with Löwdin's projections of the states", "program": "our DFT code", "known_error": "In our tests on 61 crystals, our DFT code and VASP agreed within 0.05 eV on a centre and 1 point on a share nine times in ten, but another choice of orbitals often changes a share by 10 to 60% of itself, and typically moves a centre by 0.1 eV, or by 0.3 for an early metal's d and 0.7 for a metal's p."}, "notes": ["Our DFT code projects the states on free atoms' orbitals, made orthogonal by Löwdin's method, and our own script averages over energy, so counts and shares are approximate.", "A shell's centre is the mean energy of the middle 80% of its filled states, over all its element's atoms, and its marks are the means around their 10% and 90% points. Its count includes its share of the bonds, so a formally empty shell has one too.", "Energies are from the valence-band top, and states are counted down to −12 eV, or −17 for K 3p, Sb 5s, Sb 5p and Br 4p. A shell may have gaps between its marks, so its centre is a mean and needn't be a level. Weight in a distant band can pull a mark far out, and the centre too.", "The shares of the highest filled and the lowest empty state are means over any states that are degenerate with them. Those within 0.3 eV can differ, since a flatter band nearby can outweigh that state.", "The rest of the states lies in shells that aren't named, such as most elements' outer s, or in no orbital, as between the atoms. Most metals' empty p shells aren't projected on, so their neighbours' counts and shares take in part of that weight.", "These states are calculated without spin–orbit coupling, which would split Br 4p and Sb 5p.", "The remaining notes are on the crystal's structure and ground state.", "r²SCAN+rVV10 puts Cu's and Ag's filled d levels too high, so such a compound's gap is typically 1 to 2 eV too narrow, and can close."], "caution": "The crystal's structure or ground state is in some doubt; see the notes after the results.", "structure": {"cell": {"a": 7.343, "b": 7.926, "c": 12.903, "beta": 123.78}, "sites": [["K", "4e", 0.2129, 0.0913, 0.7483], ["Ag", "2a", 0, 0, 0], ["Sb", "2d", 0.5, 0, 0.5], ["Br", "4e", 0.1339, 0.1893, 0.4488], ["Br", "4e", 0.2691, 0.6945, 0.4511], ["Br", "4e", 0.355, 0.0191, 0.2483]], "relaxed_in": "r²SCAN+rVV10", "starting_structure": "a calculated one from the Alexandria database"}, "values": {"filled_shells": {"K 3p": {"electrons_per_atom": 6.0, "centre_eV": -13.17, "lower_mark_eV": -13.2, "upper_mark_eV": -13.1}, "Ag 4d": {"electrons_per_atom": 9.9, "centre_eV": -2.84, "lower_mark_eV": -3.9, "upper_mark_eV": -1.3}, "Sb 5s": {"electrons_per_atom": 2.0, "centre_eV": -8.21, "lower_mark_eV": -11.8, "upper_mark_eV": -0.9}, "Sb 5p": {"electrons_per_atom": 2.1, "centre_eV": null, "lower_mark_eV": null, "upper_mark_eV": -2.4}, "Br 4p": {"electrons_per_atom": 5.5, "centre_eV": -2.6, "lower_mark_eV": -4.4, "upper_mark_eV": -1.4}}, "shares_within_0.3_eV_of_the_valence_band_top_percent": {"Br 4p": 65, "Ag 4d": 20, "Sb 5s": 13, "Sb 5p": 1, "the rest": 2}, "shares_within_0.3_eV_of_the_conduction_band_bottom_percent": {"Sb 5p": 50, "Br 4p": 19, "the rest": 31}, "shares_of_the_highest_filled_state_percent": {"Br 4p": 65, "Ag 4d": 21, "Sb 5s": 13, "the rest": 1}, "shares_of_the_lowest_empty_state_percent": {"Sb 5p": 50, "Br 4p": 16, "the rest": 34}}, "ground_state": {"method": "r²SCAN+rVV10", "program": "our DFT code", "energy_above_hull_meV_per_atom": 0, "magnetic_order": "none"}, "notes_on_the_results": {"notes": ["Part of Sb 5p lies far down, among the s bands, which pull its lower mark down to −13.0 eV, and can pull its centre too, which comes out at −5.05 eV, so neither is given as a value.", "The highest energy at which K 3p holds most of the states is −13.07 eV, and the next band begins 3.65 eV above that.", "The remaining notes are on the crystal's structure and ground state.", "Learned potentials relaxed some other structures of this formula and put them higher, and DFT didn't calculate them, so one may still be lower."]}, "run_times": {"this_property": ["Our DFT code, r²SCAN+rVV10 single point with density of states (20 atoms, 48 k-points, 336-point k-mesh for the density of states): 58 s on 16 vCPUs (Intel Xeon)."]}}